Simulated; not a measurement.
{"formula": "Y11Al2Ge8", "space_group": "I4/mmm", "property": "core-level shift in X-ray photoemission", "of": {"line": "Ge 3d", "reference": "germanium, in space group 227"}, "method": {"name": "r²SCAN without spin–orbit coupling, with a core electron lifted to the Fermi level on one atom in a supercell of 42 atoms, and the valence electrons relaxed (ΔSCF). Our own script subtracts the reference crystal's result", "program": "VASP 6.6.1, with our DFT code and pydefect 0.10.1 for a charged supercell's images", "known_error": "In our tests on 43 lines of metals it missed the measured shifts by 0.3 eV on average, and Pd's and Pt's in intermetallics were about 0.6 too high."}, "notes": ["The reference is counted from its valence band's top, so the shift is higher than it would be from its Fermi level, by up to its gap. The reference's hole is corrected for its periodic images, and that is subtracted with it.", "The sites of Ge are numbered as the structure lists them, and a value without a site is the mean over its atoms.", "A positive shift is a higher binding energy than the reference's. The initial-state part is from the level's depth in the ground state, and the screening part is positive where the hole is screened less well than in the reference. Satellites, vibrations and surfaces are left out.", "The level's depth is from the crystal's own cell, and the screening part from two runs of the supercell with the same settings, with the hole and without. There the hole's atom is a species of its own, and the others may have softer PAW files.", "The reference was calculated at its measured structure."], "values": {"binding_energy_from_the_fermi_level_eV": 28.24, "binding_energy_shift_eV": -1.12, "initial_state_part_eV": -0.91, "screening_part_eV": -0.21, "binding_energy_from_the_fermi_level_by_site_eV": {"Ge1": 27.91, "Ge2": 28.34, "Ge3": 28.05, "Ge4": 28.4}, "binding_energy_shift_by_site_eV": {"Ge1": -1.45, "Ge2": -1.02, "Ge3": -1.31, "Ge4": -0.96}, "initial_state_part_by_site_eV": {"Ge1": -1.32, "Ge2": -0.86, "Ge3": -1.08, "Ge4": -0.73}, "screening_part_by_site_eV": {"Ge1": -0.13, "Ge2": -0.16, "Ge3": -0.23, "Ge4": -0.23}, "counted_from": "the Fermi level", "reference_counted_from": "the valence band's top"}, "structure": {"cell": {"a": 11.021, "c": 16.301}, "sites": [["Y", "4e", 0, 0, 0.335], ["Y", "8h", 0.1755, 0.1755, 0], ["Y", "16n", 0, 0.2521, 0.1909], ["Y", "16n", 0, 0.3306, 0.3987], ["Al", "8h", 0.3796, 0.3796, 0], ["Ge", "4d", 0, 0.5, 0.25], ["Ge", "4e", 0, 0, 0.1198], ["Ge", "8i", 0.3541, 0, 0], ["Ge", "16m", 0.206, 0.206, 0.3234]], "relaxed_in": "r²SCAN", "starting_structure": "a calculated one from the Materials Cloud three-dimensional crystals database, as copied in the data set Massive Atomic Diversity"}, "ground_state": {"method": "r²SCAN", "program": "our DFT code", "energy_above_hull_meV_per_atom": 20, "magnetic_order": "none"}, "run_times": {"this_property": ["Our DFT code, r²SCAN DFPT permittivity and Born charges with their ground state (2 atoms, 9×9×9 k-mesh, further k-points of its own for the field's response): 6 s on 4 vCPUs (AMD EPYC).", "pydefect, image-charge correction: 3 s on 4 vCPUs (AMD EPYC).", "Its runs, timed or not, include those on its reference."]}}